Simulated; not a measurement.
{"material": "amorphous SiO₂/largely crystalline HfO₂ with an oxide layer of Ho", "family": "dipole layers between amorphous silica and largely crystalline hafnia", "design": {"dopant": "Ho", "codopant": null, "share": 50}, "added_cations_1e14_per_cm2": {"Ho": 7.26}, "method": "Learned potentials made this structure. NEP89 quenched the two films, and PET-MAD relaxed them, and then, with every mass set to 25 u, melted the middle of the stack at 5000 K, held it at 3200 K for 4.5 ps, cooled it to 1400 K in 9 ps and then to 100 K, and relaxed it. r²SCAN in our DFT code at 500 eV (PAW, Γ point, dipole correction) then relaxed it for up to 12 steps, towards 0.12 eV/Å. Atoms tagged 0 stayed where the potentials put them, and those tagged 2 moved as one body. The undoped stacks' and crystalline oxides' values were calculated beforehand in our DFT code, with the same PAW files. A threshold shift is the vacuum step of a blank, which is the same stack with a layer of HfO₂, less this stack's. The learned potential is poor for open 4f shells, so it melted Y in place of Ho, and only the DFT relaxation tells the two apart. There Ho is trivalent, with its 4f electrons held in the core, so their levels are left out of the gap.", "check_against_measurements": "This method missed its check: for six elements, differences between mean shifts were 0.32 V off, where 0.25 was allowed and predicting no change gives 0.44. That supports a large change's direction, and not its size. The other quantities are unchecked. No measured shift was compared for Ho.", "limits": "There is no silicon channel, gate metal or fixed charge, and the layer was put at the interface by hand. The potentials have no explicit long-range electrostatics. PET-MAD's energies favour large dipoles more than r²SCAN's do, so it probably exaggerates differences between layers. The slab's free faces can set its gap. The melt's height is fixed by an assumed volume for each oxide, which the added thickness mostly repeats.", "note": "This is one small glass. Its step scatters from glass to glass by 0.6 to 1.2 V, depending on the layer, so only the mean of many is a prediction. A state's shares are as our DFT code divides it among the atoms, and another division would give other shares.", "caution": "Some of these results are doubtful; see the notes after them.", "zero_of_the_shifts": "The blank only adds HfO₂ to HfO₂, which should shift nothing, yet its vacuum step lies 0.26 ± 0.05 V from that of the stack with no layer, for an unknown cause. So the zero of these shifts is unsure by about that much, and those from the blank were mostly more negative than the measured ones.", "threshold_shift_of_all_cells_V": {"mean": -0.288, "standard_error": 0.065, "cells": 128, "mean_from_the_stack_with_no_layer": -0.023}, "r2SCAN": {"vacuum_step_hafnia_less_silica_eV": -0.798, "slab_gap_eV": 3.952, "highest_filled_state_shares": {"O": 0.93, "Si": 0.0, "Hf": 0.06, "Ho": 0.01}, "lowest_empty_state_shares": {"O": 0.6, "Si": 0.05, "Hf": 0.16, "Ho": 0.19}, "threshold_shift_V": -1.097, "largest_force_left_eV_per_angstrom": 0.113, "dopants": {"Ho": {"effective_coordination_number": 5.4, "oxygen_bond_angstrom": 2.258, "share_of_its_oxygens_on_Si": 0.29, "share_of_its_oxygens_on_Hf": 0.74}}, "Si_O_Si_bridges": 43, "oxygens_on_one_Si": 10, "O_O_bonds": 0}, "structure_from_the_learned_potentials": {"cell_angstrom": [10.5, 10.5, 29.0], "elements": "O O O O Si Si O Si Si Si Si O O Si O O O O Si O O O Si O O O Si Si O Si Si Si Si O O O O Si O O O Si O Si O O O O Si O O O O O O Si Si O Si O O O O O Si O O O O Si O O Hf O O O O O O O O O O O O O O Hf O Hf O Hf O O Hf O O O O O Hf Hf O Hf O O O O O Hf O Hf Hf Hf O Hf O Hf O Hf O O O O O O Hf Hf Hf O Hf O O O Hf Hf Hf O O O O Hf Hf O O O O Ho O O O O O Ho O Ho O Ho Ho O Ho Ho Ho O", "tags": "11100110101111110100100100100100010101110111101110000011010011101010010111211112112221122211221212112121222222211222121212121112221211212112111211111111111111111111", "positions_angstrom": [[1.944, 3.201, 10.463], [8.502, 6.65, 14.657], [0.168, 6.664, 13.152], [1.158, 9.436, 7.152], [10.282, 9.322, 7.958], [7.361, 4.791, 11.286], [4.175, 2.322, 11.75], [3.871, 9.848, 6.466], [3.146, 5.554, 14.717], [7.702, 5.45, 6.418], [3.867, 0.202, 9.364], [4.072, 6.664, 10.683], [2.965, 5.921, 13.115], [9.374, 5.803, 13.577], [6.263, 9.849, 12.513], [4.343, 6.467, 15.274], [6.388, 6.367, 6.218], [2.047, 7.905, 11.766], [8.786, 3.986, 8.811], [4.925, 8.612, 6.296], [10.338, 4.272, 9.11], [4.45, 1.598, 8.788], [5.206, 7.167, 6.979], [7.744, 9.479, 10.331], [5.641, 7.363, 8.544], [8.546, 9.056, 5.378], [5.116, 9.254, 13.574], [4.771, 2.083, 7.274], [7.656, 3.997, 5.683], [1.283, 4.509, 9.771], [1.164, 9.407, 5.54], [3.706, 4.853, 7.874], [9.131, 0.048, 5.781], [4.88, 4.893, 9.009], [3.899, 6.18, 6.939], [8.066, 3.797, 10.228], [9.299, 10.493, 7.411], [5.751, 2.347, 12.047], [9.848, 7.774, 11.037], [8.429, 5.363, 12.34], [9.624, 7.906, 7.497], [0.655, 7.045, 11.648], [3.831, 10.061, 13.989], [9.333, 9.322, 10.819], [5.078, 9.91, 10.134], [0.422, 7.996, 5.132], [2.709, 0.636, 10.429], [6.65, 6.079, 10.625], [5.327, 6.286, 9.727], [3.931, 3.467, 7.042], [6.352, 2.299, 7.142], [4.395, 0.877, 6.231], [0.125, 0.099, 5.074], [2.744, 9.601, 5.281], [9.374, 10.136, 12.205], [2.604, 1.999, 11.373], [9.46, 7.758, 5.862], [1.046, 5.688, 10.859], [7.792, 2.586, 6.488], [8.871, 6.288, 5.642], [6.217, 3.893, 11.975], [6.613, 1.372, 11.054], [1.858, 5.671, 15.703], [8.246, 1.367, 5.499], [6.447, 10.247, 10.92], [8.867, 2.793, 7.7], [1.771, 1.931, 12.744], [2.251, 5.004, 8.573], [7.91, 5.144, 8.023], [3.437, 7.101, 12.101], [3.472, 9.816, 8.054], [10.312, 9.662, 9.543], [4.831, 4.421, 19.752], [3.202, 7.933, 18.155], [1.474, 9.43, 23.923], [5.753, 0.484, 18.35], [5.923, 6.017, 20.432], [9.93, 4.483, 14.319], [5.547, 2.464, 19.874], [6.716, 5.931, 23.925], [2.908, 2.222, 20.184], [4.286, 1.612, 16.019], [1.788, 7.679, 22.106], [9.532, 9.434, 23.873], [9.528, 5.939, 23.88], [9.044, 2.855, 17.619], [8.507, 2.4, 20.13], [5.569, 0.682, 23.494], [4.319, 4.189, 21.913], [8.161, 5.935, 22.404], [3.368, 9.427, 20.236], [4.459, 7.515, 19.791], [4.318, 0.682, 21.908], [7.044, 4.184, 22.11], [6.997, 6.346, 18.628], [7.043, 0.683, 22.11], [6.946, 4.254, 18.688], [4.274, 5.942, 23.871], [6.747, 2.488, 16.44], [6.477, 4.707, 14.948], [5.572, 4.183, 23.497], [4.32, 0.78, 19.742], [7.042, 7.683, 22.112], [9.352, 4.229, 19.07], [1.792, 0.682, 22.106], [9.571, 0.683, 21.919], [9.53, 2.433, 23.874], [6.717, 9.433, 23.926], [1.789, 4.186, 22.1], [2.906, 9.431, 22.39], [4.275, 9.434, 23.863], [9.506, 0.552, 19.889], [1.821, 9.28, 18.593], [0.326, 0.681, 23.501], [9.57, 4.186, 21.921], [5.568, 7.682, 23.498], [0.444, 9.44, 20.044], [0.327, 4.182, 23.501], [8.98, 5.492, 17.441], [0.324, 7.68, 23.504], [0.821, 4.133, 18.721], [1.473, 5.928, 23.924], [8.571, 8.056, 18.176], [1.473, 2.435, 23.917], [1.46, 1.987, 16.254], [0.47, 1.17, 18.718], [5.271, 2.946, 15.124], [2.909, 5.933, 22.392], [8.159, 9.433, 22.402], [4.276, 2.434, 23.862], [2.021, 2.505, 18.333], [6.717, 2.433, 23.921], [2.976, 0.495, 18.141], [8.329, 0.455, 18.202], [8.161, 2.433, 22.4], [9.679, 7.836, 19.837], [2.908, 2.434, 22.388], [6.117, 8.257, 19.042], [8.657, 6.008, 20.069], [9.571, 7.68, 21.92], [3.17, 5.857, 20.222], [6.284, 6.717, 14.97], [7.032, 2.144, 18.436], [4.318, 7.682, 21.91], [6.12, 1.904, 13.59], [8.413, 9.398, 20.365], [9.404, 1.858, 14.802], [9.957, 0.843, 16.674], [3.474, 3.941, 14.657], [6.119, 8.881, 14.811], [3.506, 3.833, 18.137], [6.775, 7.13, 16.725], [4.883, 5.961, 18.289], [2.47, 5.833, 17.932], [4.681, 7.844, 12.855], [2.863, 0.197, 15.813], [0.993, 9.532, 16.72], [9.796, 7.608, 16.491], [8.386, 3.947, 15.869], [0.631, 7.353, 18.426], [6.919, 9.388, 17.333], [1.138, 3.094, 14.406], [8.198, 0.252, 13.886], [8.741, 9.631, 15.73]]}, "structure_after_r2SCAN": {"cell_angstrom": [10.5, 10.5, 29.0], "elements": "O O O O Si Si O Si Si Si Si O O Si O O O O Si O O O Si O O O Si Si O Si Si Si Si O O O O Si O O O Si O Si O O O O Si O O O O O O Si Si O Si O O O O O Si O O O O Si O O Hf O O O O O O O O O O O O O O Hf O Hf O Hf O O Hf O O O O O Hf Hf O Hf O O O O O Hf O Hf Hf Hf O Hf O Hf O Hf O O O O O O Hf Hf Hf O Hf O O O Hf Hf Hf O O O O Hf Hf O O O O Ho O O O O O Ho O Ho O Ho Ho O Ho Ho Ho O", "tags": "11100110101111110100100100100100010101110111101110000011010011101010010111211112112221122211221212112121222222211222121212121112221211212112111211111111111111111111", "positions_angstrom": [[1.992, 3.16, 10.43], [8.505, 6.349, 14.625], [0.176, 6.465, 13.214], [1.158, 9.436, 7.152], [10.282, 9.322, 7.958], [7.334, 4.679, 11.254], [4.209, 2.215, 11.697], [3.871, 9.848, 6.466], [3.212, 5.106, 14.589], [7.702, 5.45, 6.418], [3.899, 0.182, 9.361], [4.061, 6.66, 10.638], [3.075, 5.556, 13.006], [9.378, 5.54, 13.534], [6.331, 9.583, 12.475], [4.332, 6.032, 15.266], [6.388, 6.367, 6.218], [2.122, 7.743, 11.999], [8.786, 3.986, 8.811], [4.925, 8.612, 6.296], [10.326, 4.258, 9.175], [4.45, 1.598, 8.788], [5.206, 7.167, 6.979], [7.784, 9.347, 10.304], [5.641, 7.363, 8.544], [8.546, 9.056, 5.378], [5.237, 8.936, 13.548], [4.771, 2.083, 7.274], [7.656, 3.997, 5.683], [1.306, 4.475, 9.78], [1.164, 9.407, 5.54], [3.706, 4.853, 7.874], [9.131, 0.048, 5.781], [4.896, 4.879, 8.986], [3.899, 6.18, 6.939], [7.983, 3.696, 10.159], [9.299, 10.493, 7.411], [5.772, 2.207, 12.042], [9.956, 7.728, 11.114], [8.468, 5.245, 12.235], [9.624, 7.906, 7.497], [0.711, 6.941, 11.75], [3.918, 9.737, 13.843], [9.37, 9.238, 10.826], [5.101, 9.859, 10.117], [0.422, 7.996, 5.132], [2.71, 0.579, 10.394], [6.623, 5.995, 10.639], [5.332, 6.267, 9.713], [3.931, 3.467, 7.042], [6.352, 2.299, 7.142], [4.395, 0.877, 6.231], [0.125, 0.099, 5.074], [2.744, 9.601, 5.281], [9.382, 10.068, 12.193], [2.629, 1.937, 11.336], [9.46, 7.758, 5.862], [1.109, 5.639, 10.885], [7.792, 2.586, 6.488], [8.871, 6.288, 5.642], [6.249, 3.76, 12.002], [6.653, 1.226, 11.072], [1.86, 5.087, 15.506], [8.246, 1.367, 5.499], [6.487, 10.108, 10.912], [8.867, 2.793, 7.7], [1.782, 1.828, 12.684], [2.251, 5.004, 8.573], [7.91, 5.144, 8.023], [3.502, 6.867, 12.141], [3.472, 9.816, 8.054], [10.328, 9.605, 9.546], [5.003, 3.854, 19.577], [3.398, 7.373, 17.973], [1.686, 8.856, 23.734], [5.925, -0.082, 18.197], [6.092, 5.434, 20.253], [9.894, 4.162, 14.177], [5.718, 1.893, 19.711], [6.929, 5.358, 23.737], [3.108, 1.701, 19.992], [4.357, 1.161, 15.968], [2.001, 7.106, 21.918], [9.744, 8.861, 23.685], [9.74, 5.366, 23.692], [9.207, 2.343, 17.471], [8.691, 1.851, 19.968], [5.781, 0.109, 23.306], [4.531, 3.616, 21.724], [8.373, 5.362, 22.215], [3.544, 8.865, 20.044], [4.663, 6.961, 19.613], [4.531, 0.109, 21.72], [7.257, 3.611, 21.922], [7.162, 5.78, 18.443], [7.256, 0.11, 21.921], [7.084, 3.688, 18.503], [4.487, 5.368, 23.683], [6.91, 1.93, 16.298], [6.538, 4.328, 15.008], [5.785, 3.61, 23.309], [4.487, 0.219, 19.557], [7.255, 7.11, 21.924], [9.538, 3.689, 18.928], [2.004, 0.109, 21.917], [9.783, 0.11, 21.731], [9.743, 1.86, 23.686], [6.93, 8.86, 23.737], [2.002, 3.612, 21.912], [3.119, 8.858, 22.201], [4.488, 8.861, 23.674], [9.701, -0.006, 19.718], [2.021, 8.714, 18.401], [0.538, 0.108, 23.312], [9.782, 3.612, 21.732], [5.781, 7.109, 23.31], [0.632, 8.889, 19.83], [0.539, 3.609, 23.313], [9.071, 4.973, 17.328], [0.536, 7.107, 23.316], [1.005, 3.637, 18.539], [1.685, 5.355, 23.736], [8.792, 7.555, 17.948], [1.686, 1.862, 23.729], [1.576, 1.537, 16.112], [0.638, 0.696, 18.568], [5.323, 2.565, 15.181], [3.122, 5.36, 22.204], [8.371, 8.86, 22.214], [4.488, 1.861, 23.674], [2.192, 2.0, 18.172], [6.93, 1.86, 23.733], [3.12, -0.049, 17.96], [8.515, -0.071, 18.05], [8.373, 1.86, 22.212], [9.865, 7.279, 19.63], [3.12, 1.861, 22.199], [6.339, 7.706, 18.941], [8.834, 5.465, 19.908], [9.784, 7.107, 21.731], [3.338, 5.294, 20.021], [6.29, 6.32, 14.904], [7.206, 1.593, 18.297], [4.53, 7.108, 21.722], [6.13, 1.68, 13.551], [8.617, 8.826, 20.172], [9.51, 1.555, 14.755], [10.103, 0.412, 16.544], [3.582, 3.516, 14.519], [6.203, 8.568, 14.808], [3.695, 3.308, 17.908], [6.804, 6.707, 16.633], [5.06, 5.416, 18.114], [2.665, 5.305, 17.766], [4.822, 7.463, 12.927], [2.913, -0.209, 15.651], [1.113, 9.047, 16.552], [10.028, 7.238, 16.286], [8.461, 3.485, 15.784], [0.825, 6.818, 18.198], [7.114, 8.869, 17.212], [1.149, 2.837, 14.41], [8.227, 0.011, 13.9], [8.894, 9.262, 15.569]]}, "notes_on_the_results": {"known_limit": "Where our DFT code holds a lanthanide's 4f shell in the core, it uses pslibrary's PAW files with an added f projector. That projector was set by agreement with VASP, so a repeat in VASP isn't wholly independent. "}, "run_times": ["melt and quench of 2 cells with the learned potential PET-MAD, 64 runs (164 atoms): 2,412 to 5,199 s each on 4 vCPUs (AMD EPYC, Intel Xeon).", "r²SCAN relaxation in our DFT code, 128 runs (164 atoms): 117 to 1,041 s each on 16 vCPUs (AMD EPYC, Intel Xeon).", "HSE06 single point in our DFT code, 4 runs (164 atoms): 493 to 879 s each on 16 vCPUs (AMD EPYC, Intel Xeon)."]}